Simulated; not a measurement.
{"formula": "BAs", "space_group": "F-43m", "property": "the optical frequencies, with the atoms that move in each", "method": {"name": "lattice dynamics at Γ, starting from the crystal as relaxed in rev-vdW-DF2", "program": "VASP 6.6.1", "run_in": "rev-vdW-DF2", "as_run": ["VASP calculated the vibrations at Γ from displacements in rev-vdW-DF2, for the relaxed crystal."], "in_general": "The harmonic frequencies at the zone centre of the primitive cell are calculated in the ground state's own method and magnetic order, for a metal or an insulator. They leave out the longitudinal shift, anharmonicity and the rest of the zone, so they can't show that a crystal is stable. Against 15 or more crystals' measurements, r²SCAN's and HSE06's highest frequency was typically 2 or 3% off, more if soft. Our DFT code gives the force constants, or VASP the forces on displaced atoms, from which our own scripts take them. The scripts impose the crystal's symmetry and the acoustic sum rule, and find the modes."}, "notes": ["VASP calculated the vibrations at Γ from displacements in rev-vdW-DF2, for the relaxed crystal."], "values": {"lowest_optical_vibration_at_Γ_in_cm⁻¹": 680, "highest_vibration_at_Γ_without_the_longitudinal_shift_in_cm⁻¹": 680}, "structure": {"cell": {"a": 4.795}, "sites": [["B", "4a", 0, 0, 0], ["As", "4c", 0.25, 0.25, 0.25]], "relaxed_in": "rev-vdW-DF2", "starting_structure": "a measured one from the Crystallography Open Database"}, "notes_on_the_results": {"notes": ["Optical vibrations at Γ in cm⁻¹: 680 (×3). Its kinetic energy is 87% B and 13% As. In a polar crystal these are the transverse frequencies.", "Each element's frequency in cm⁻¹, if one of its atoms moved in every primitive cell, all in step, with the other atoms held, as a root mean square over sites and directions: B 635 and As 241. That leaves out the forces between an atom and its own copies, the nearest 3.4 Å away, so an atom that moved alone could be far faster. The root mean square of all the frequencies at Γ, with the three acoustic ones as zero, is 481 cm⁻¹."]}, "run_times": {"this_calculation": ["VASP, rev-vdW-DF2 forces in one displaced cell for Γ phonons, 2 runs (2 atoms, 7×7×7 k-mesh): 13 to 16 s each on 16 vCPUs."]}}